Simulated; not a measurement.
{"formula": "Si(PO4)(OH)", "space_group": "C2/c", "property": "effective masses", "method": {"name": "r²SCAN without spin–orbit coupling or phonons, as the bare bands' conductivity masses, averaged over each edge's carriers at 300 K", "program": "The DFT code and BoltzTraP2 26.3.1", "known_error": "In our tests against HSE06 with spin–orbit coupling, r²SCAN's mean masses were 8% off for the electrons of 12 semiconductors and 13% off for the holes of nine, which were mostly too light."}, "notes": ["A carrier's mass is the harmonic mean over directions.", "The distance to the next band is the least at one k-point, among the states within 0.1 eV of the edge.", "Coordinates of k are in the reciprocal axes of the conventional cell.", "The remaining notes are on the crystal's structure and ground state.", "The gap in r²SCAN is typically 20 to 30% too narrow, by our tests."], "values": {"electron_mass_mₑ": 0.49, "electron_masses_by_direction_mₑ": {"at 4° from c": 0.47, "at 4° from the normal to the bc plane": 0.49, "along b": 0.51}, "electron_density_of_states_mass_mₑ": 0.48, "effective_density_of_conduction_states_at_300_K_per_cm3": 8.4e+18, "conduction_bottom_at": "Γ", "distance_to_the_next_conduction_band_eV": 1.39, "hole_mass_mₑ": 2.0, "hole_masses_by_direction_mₑ": {"at 9° from [10−1]": 1.3, "along b": 2.5, "at 9° from [101]": 3.0}, "hole_density_of_states_mass_mₑ": 3.7, "effective_density_of_valence_states_at_300_K_per_cm3": 1.8e+20, "valence_top_at": "zone-boundary point k = (0.5, 0.5, −0.5)", "distance_to_the_next_valence_band_eV": 0.41}, "structure": {"cell": {"a": 6.854, "b": 6.91, "c": 6.86, "beta": 119.65}, "sites": [["H", "4e", 0, 0.5248, 0.25], ["Si", "4c", 0.25, 0.25, 0], ["P", "4e", 0, 0.12, 0.25], ["O", "4e", 0, 0.6655, 0.25], ["O", "8f", 0.1022, 0.2566, 0.1504], ["O", "8f", 0.1793, 0.0089, 0.9317]], "relaxed_in": "r²SCAN", "starting_structure": "a calculated one from the Materials Project"}, "ground_state": {"method": "r²SCAN", "program": "dft", "energy_above_hull_meV_per_atom": 16, "magnetic_order": "none"}, "notes_on_the_results": {"notes": ["The remaining notes are on the crystal's structure and ground state.", "The crystal's relaxation began in space group P2_1/c with 32 atoms in the primitive cell, and ended within 0.03 Å of the higher symmetry of space group C2/c."]}, "run_times": {"this_property": ["r²SCAN single point with band energies, 5 runs (16 atoms, 64 k-points): from 7 s (bands at 106 k-points) to 13 s (bands at 320 k-points) on 16 vCPUs (AMD EPYC), summing to 49 s.", "BoltzTraP2, band interpolation and Boltzmann transport (16 atoms, 4 bands, 628 irreducible k-points): 9 s on 4 vCPUs (Intel Xeon).", "Together these used 14 vCPU-minutes."]}}